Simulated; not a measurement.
{"formula": "Y4Co3Ni", "space_group": "Pmm2", "property": "relaxed structure and formation energy", "method": {"name": "r²SCAN", "program": "dft", "known_error": "On magnetic metals in our tests, it missed measured formation enthalpies by 0.08 eV per atom and volumes by 2% on average. Its competing phases and elements may have used any of our builds. Put on one zero, their energies agreed within 0.13 meV per atom in nine of ten, but about one magnetic run in fifty ended in another state."}, "notes": ["A learned potential took the relaxation's first steps, and DFT finished it. No distortion of lower symmetry was looked for, except any that an order of spins or orbitals brings, so the crystal may be unstable against one.", "The hull is built from a list of measured and predicted phases of these elements, in the same method. Most of those were relaxed by a learned potential and then loosely by DFT, which in a few left the potential's cell as it was.", "In our tests the cohesive energies of 22 transition metals missed by 0.4 eV per atom on average, and a compound carries its elements' errors in proportion.", "The states at the Fermi level are averaged over about 0.1 eV.", "A label such as Y1 counts that element's sites, in the structure's order.", "The formation energy is relative to hcp Y (ferromagnetic in r²SCAN, unlike the real metal; the moments lower that metal by about 40 meV per Y atom), ferromagnetic fcc Co (lower in r²SCAN than its usual form) and ferromagnetic fcc Ni.", "Our list of phases has no other structure of this formula, so none was compared.", "r²SCAN puts the magnetic metals Cr, Fe and Co too low in energy beside many of their compounds, so one that has been made can seem unstable, most of all where that element is among its competing phases. In our tests, the formation energies of CoSb, Co₂P, Zr₂Co, HfCo₂, FeGe, FeSi and Cr₃Si lay about 0.1 to 0.2 eV per atom above measured ones, but those of Pt's alloys with Cr or Fe (CrPt₃, FePt, FePt₃ and Fe₃Pt) lay about as far below.", "r²SCAN can give a metal moments that are too large, or that the real one lacks, and can choose the wrong order."], "caution": "Some of these results are doubtful; see the notes after them.", "structure": {"cell": {"a": 3.862, "b": 4.035, "c": 10.63}, "sites": [["Y", "1a", 0, 0, 0], ["Y", "1b", 0, 0.5, 0.4969], ["Y", "1c", 0.5, 0, 0.2833], ["Y", "1d", 0.5, 0.5, 0.7828], ["Co", "1a", 0, 0, 0.6956], ["Co", "1b", 0, 0.5, 0.2022], ["Co", "1c", 0.5, 0, 0.5891], ["Ni", "1d", 0.5, 0.5, 0.0745]], "relaxed_in": "r²SCAN", "before_relaxation": {"source": "a calculated one from the Alexandria database", "space_group": "Pmm2", "cell": {"a": 3.891, "b": 4.019, "c": 10.384}, "sites": [["Y", "1a", 0, 0, 0], ["Y", "1b", 0, 0.5, 0.4977], ["Y", "1c", 0.5, 0, 0.2863], ["Y", "1d", 0.5, 0.5, 0.7845], ["Co", "1a", 0, 0, 0.6992], ["Co", "1b", 0, 0.5, 0.2066], ["Co", "1c", 0.5, 0, 0.5874], ["Ni", "1d", 0.5, 0.5, 0.0766]]}}, "values": {"formation_energy_eV_per_atom": -0.142, "energy_above_hull_meV_per_atom": 39, "cohesive_energy_eV_per_atom": 4.56, "band_gap_eV": 0.0, "states_at_fermi_level_per_eV_per_atom": 0.45, "unenhanced_sommerfeld_coefficient_mJ_per_K2_per_mol_of_atoms": 1.05, "density_g_per_cm3": 5.93, "volume_Å3_per_atom": 20.7, "magnetic_order": "antiferromagnetic", "kind_of_order_is_decided_in_this_method": true, "net_moment_μB_per_formula_unit": 0.0, "dimensions_of_bonding": 3, "is_polar": true, "nearest_neighbours_Å": {"Co–Co": 2.24, "Co–Ni": 2.36, "Y–Co": 2.88, "Y–Ni": 2.9}, "neighbours": {"Y1": "4 Ni at 2.90 Å, 3 Co (2 at 2.95 and 1 at 3.24 Å) and 6 Y (2 at 3.58 and 4 at 3.62 Å)", "Y2": "7 Co (2 at 2.92, 4 at 2.96 and 1 at 3.13 Å) and 6 Y at 3.60 Å", "Y3": "5 Co (4 at 2.92 and 1 at 3.25 Å), 2 Ni at 3.00 Å and 6 Y (2 at 3.58 and 4 at 3.60 Å)", "Y4": "6 Co (2 at 2.88 and 4 at 2.94 Å), 1 Ni at 3.10 Å and 6 Y (2 at 3.60 and 4 at 3.62 Å)", "Co1 and Co3": "2 Co at 2.24 Å (119° apart) and 7 Y at 2.88 to 3.25 Å", "Co2": "2 Ni at 2.36 Å (110° apart) and 7 Y (4 at 2.92, 2 at 2.95 and 1 at 3.13 Å)", "Ni": "2 Co at 2.36 Å (110° apart) and 7 Y (4 at 2.90, 2 at 3.00 and 1 at 3.10 Å)"}, "shortest_distances_of_other_pairs_Å": {"Ni–Ni": 3.86}, "lowest_mixture_of_other_formulas": [{"formula": "YCo", "space_group": "R-3m", "share_of_atoms": 0.75, "formation_energy_eV_per_atom": -0.116, "structure_is_from": "the Materials Project"}, {"formula": "YNi", "space_group": "Pnma", "share_of_atoms": 0.25, "formation_energy_eV_per_atom": -0.374, "structure_is_from": "the Materials Project"}], "energy_above_that_mixture_meV_per_atom": 39}, "notes_on_the_results": {"notes": ["The relaxed crystal is itself among the listed phases, one from Alexandria.", "In its magnetic order, a distortion shifts atoms by up to 0.02 Å, which is averaged out in the structure that is given."]}, "run_times": {"relaxation_and_ground_state": ["The learned potential PET-OMat, first guess at the structure, which DFT may not use (8 atoms): 10 s on 4 vCPUs (AMD EPYC).", "r²SCAN single point, 9 runs (8 atoms): from 21 s (270 k-points, light settings) to 79 s (270 k-points, spin-polarised, light settings) on 4 vCPUs (AMD EPYC), summing to 6.3 min.", "r²SCAN single point, 15 runs (spin-polarised): from 22 s to 60 s (both of those: 16 atoms, 144 k-points, light settings) on 16 vCPUs, summing to 9.7 min.", "r²SCAN relaxation, 4 runs (spin-polarised): from 17 s (8 atoms, 240 k-points, 2 steps) to 82 s (16 atoms, 120 k-points, 6 steps) on 16 vCPUs (AMD EPYC), summing to 2.8 min.", "r²SCAN single point with band energies (16 atoms, 300 k-points, bands at 216 k-points, spin-polarised): 2.1 min on 16 vCPUs (AMD EPYC).", "Together these used 4.3 vCPU-hours."]}}